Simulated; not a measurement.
{"formula": "RaFeOsO6", "space_group": "P312", "property": "effective masses", "method": {"name": "r²SCAN+U without spin–orbit coupling or phonons, as the bare bands' conductivity masses, averaged over each edge's carriers at 300 K", "program": "The DFT code and BoltzTraP2 26.3.1"}, "notes": ["A carrier's mass is the harmonic mean over directions.", "The distance to the next band is the least at one k-point, among the states within 0.1 eV of the edge.", "The moments are held in their order, which a real crystal may have lost at 300 K. Another order, even of nearly the same energy, can halve or double a heavy mass.", "Values are capped at 50 mₑ. A heavier mass is only rough, and the interpolation's noise can make it far too light.", "These masses can depend strongly on the U, and with the same U two codes differed by a quarter in one of our tests. Real carriers in such a crystal may hop as small polarons, which are left out.", "The remaining notes are on the crystal's structure and ground state.", "Nearly all the compounds of Ra from which the hull is built are copies of like elements' compounds, so a missing competing phase is likelier than usual.", "The ground state's two gaps alone don't show whether spin–orbit coupling has inverted the bands.", "With spin–orbit coupling a gap in r²SCAN+U is usually too narrow, unless the bands are inverted, so it needn't be nearer the real one than the gap without.", "The magnetic orders were compared without spin–orbit coupling, which is strong on Os, and can change which is lowest.", "r²SCAN+U can choose the wrong magnetic order, or give one to a crystal that really has none."], "caution": "Some of these results are doubtful; see the notes after them.", "structure": {"cell": {"a": 5.293, "c": 5.697}, "sites": [["Ra", "1a", 0, 0, 0], ["Fe", "1d", "1/3", "2/3", 0.5], ["Os", "1f", "2/3", "1/3", 0.5], ["O", "6l", 0.422, 0.0168, 0.6943]], "relaxed_in": "r²SCAN+U (U = 2.5 eV on Fe)", "starting_structure": "a guess, made by putting other elements into another crystal's structure, with its cell estimated from like compounds, by learned potentials and a fit to DFT's volumes"}, "values": {"electron_mass_mₑ": 1.9, "electron_masses_by_direction_mₑ": {"in the ab plane": 1.3, "along c": 17}, "electron_density_of_states_mass_mₑ": 3.3, "effective_density_of_conduction_states_at_300_K_per_cm3": 1.5e+20, "distance_to_the_next_conduction_band_of_its_spin_eV": 0.61, "hole_mass_mₑ": 9.0, "hole_masses_by_direction_mₑ": {"in the ab plane": 6.1, "along c": "over 50"}, "hole_density_of_states_mass_mₑ": 11, "effective_density_of_valence_states_at_300_K_per_cm3": 8.7e+20, "distance_to_the_next_valence_band_of_its_spin_eV": 0.58}, "ground_state": {"method": "r²SCAN+U", "program": "dft", "energy_above_hull_meV_per_atom": 14, "magnetic_order": "antiferromagnetic"}, "notes_on_the_results": {"notes": ["Spin–orbit coupling, which is left out, takes much of r²SCAN+U's gap, so the real masses may be far from these, and even several times lighter.", "Holes: 6.10 mₑ in the ab plane and 180 along c, with a harmonic mean of 9.00. Their density-of-states mass, with all bands and valleys, is 10.6 mₑ. At the edge's own wavevector, the next band of its spin lies 0.63 eV lower. Among the states within 0.1 eV of the edge, that vertical distance falls to about 0.58 eV.", "The gap of these bands, 0.26 eV, is well under HSE06's, 1.31, but HSE06 can overstate the gaps of such compounds, so either may be the nearer.", "The real crystal may be a metal, without these band edges.", "The magnetic cell is twice as large as the crystal's primitive cell. That folds the bands, so the next band can be the same one, brought from another wavevector.", "The remaining notes are on the crystal's structure and ground state.", "The crystal has moments on Os, which has no U, and in our tests on such compounds so narrow a gap in r²SCAN+U was typically a seventh of HSE06's."], "on_the_method": {"known_error": "We have no test on magnets or on bands as narrow as its holes', whose masses depend strongly on the functional and the U, and whose real carriers often hop as small polarons."}}, "run_times": {"this_property": ["r²SCAN+U single point with band energies, 6 runs (18 atoms, 384 k-points, spin-polarised): from 48 s (bands at 8 k-points) to 3.9 min (bands at 320 k-points) on 16 vCPUs (Intel Xeon), summing to 12 min.", "BoltzTraP2, band interpolation and Boltzmann transport (18 atoms, 8 bands, 149 irreducible k-points): 5 s on 4 vCPUs (AMD EPYC).", "Together these used 3.2 vCPU-hours."]}}